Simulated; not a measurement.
{"formula": "LiCoO2", "space_group": "R-3m", "property": "the gap in a hybrid that is tuned to an exact condition in this crystal", "method": {"name": "an optimally tuned hybrid, starting from the crystal as relaxed in r²SCAN+U (U = 2.3 eV on Co)", "program": "Our DFT code; Quantum ESPRESSO 7.5 and the patched development version 8.0dev_s227 for the tuning; Wannier90 4.0.3", "run_in": "an optimally tuned hybrid", "in_general": "It is a PBE-based variant of Wing et al.'s hybrid (arXiv:2012.03278). Exact exchange has a share 1/ε∞ at long range. At short range it is tuned until removing an electron from a valence Wannier function costs its level's depth. Elements beyond Ni bring spin–orbit coupling. On 16 simple solids' measured cells, ours missed measured gaps by 0.13 eV on average, 0.4 at worst, allowing for omitted zero-point motion. Quantum ESPRESSO gives the energies, Wannier90 the function, pydefect the images' term and our DFT code the bands. Our own scripts find the share and the function's level and spread, and take spin–orbit coupling and off-mesh edges from a simpler hybrid.", "caveats": ["If this gap lies between the filled and the empty d levels of Co, a hybrid may overstate it, since in pyrite HSE06 sets such levels over 1 eV farther apart than GW does (Zhang and Jiang, 2021, Front. Chem. 9, 747972).", "With r²SCAN's permittivity in place of a hybrid's, this version's gaps lay 0.1 eV under the published method's on average in 16 solids, and 0.3 eV under at most."]}, "notes": ["The share at short range was tuned on a Wannier function of the topmost isolated valence bands (3 per formula unit), the one whose mean level was highest in a first trial. Its centre is at Co, and its spread is 1.46 Å².", "If this gap lies between the filled and the empty d levels of Co, a hybrid may overstate it, since in pyrite HSE06 sets such levels over 1 eV farther apart than GW does (Zhang and Jiang, 2021, Front. Chem. 9, 747972)."], "caution": "Some of these results are doubtful; see the notes after them.", "structure": {"cell": {"a": 2.807, "c": 14.002}, "sites": [["Li", "3a", 0, 0, 0], ["Co", "3b", 0, 0, 0.5], ["O", "6c", 0, 0, 0.2398]], "relaxed_in": "r²SCAN+U (U = 2.3 eV on Co)", "starting_structure": "a measured one from the Crystallography Open Database"}, "values": {"band_gap_by_the_optimally_tuned_hybrid_in_eV": 2.9, "excess_of_the_least_direct_gap_over_the_band_gap_by_the_optimally_tuned_hybrid_in_eV": 0.04, "tuned_share_of_exact_exchange_at_short_range_in_%": 9.3, "spread_of_the_Wannier_function_that_it's_tuned_on_in_Å²": 1.46}, "notes_on_the_results": {"notes": ["The crystal as relaxed in r²SCAN+U was calculated, with no atom moved, in a hybrid based on PBE whose share of exact exchange changes smoothly with the distance between electrons, from one value to another, and is half-way at 1.3 Å. That distance, set by a range parameter of 0.2 per bohr, is held fixed. Quantum ESPRESSO and Wannier90 tuned the share, and our DFT code gave the bands.", "At long range the share is 16.7%, the inverse of the electronic permittivity, which by perturbation theory in r²SCAN is 6.00, the mean of the principal values 3.86, 7.06 and 7.06. One share is a rough description of screening that differs so much by direction.", "In exact theory, taking an electron out of the highest filled level costs just that level's depth. A solid's bands are too spread out to show whether a hybrid obeys this, so it is asked of the function. In a cell of 60 atoms, with 0.46 eV added for the hole's periodic images, taking the electron out cost 0.27 eV more than the depth at a share of 3%, and 0.06 eV more than the depth at a share of 8%. A straight line through those gives the tuned share, 9.3%. An error of a tenth in the images' term would move that by 1.1 points.", "Band gap in the tuned hybrid, without spin–orbit coupling: 2.90 eV, indirect, from a point near k = (0.19, 0, 1.33) to a point near k = (0.27, 0, 1.14). At their nearest, the two edges' k-points lie 0.21 Å⁻¹ apart. The least direct gap is 2.94 eV, at a point near k = (0.24, 0, 1.15). Here k is in the reciprocal axes of the conventional cell.", "With no exact exchange and no spin–orbit coupling, r²SCAN gives this structure a gap of 1.90 eV."]}, "run_times": {"this_calculation": ["Our DFT code, r²SCAN single point, 2 runs (4 atoms): 1 s (256 k-points) and 2 s (1,323 k-points) on 4 vCPUs (Intel Xeon).", "Our DFT code, r²SCAN single point with band energies, 2 runs (4 atoms, 256 k-points): 3 s (bands at 182 k-points) and 4 s (bands at 25 k-points) on 4 vCPUs (Intel Xeon).", "Our DFT code, r²SCAN DFPT permittivity and Born charges with their ground state (4 atoms, 500 k-points, 600-point k-mesh for the field's response in a reduced basis): 2.2 min on 4 vCPUs (Intel Xeon).", "pydefect, image-charge correction: 2 s on 4 vCPUs (AMD EPYC).", "Our DFT code, PBE-based global hybrid single point with band energies (4 atoms, 256 k-points, bands at 5 k-points): 8 s on 16 vCPUs (AMD EPYC).", "Our DFT code, range-separated hybrid single point (4 atoms, 256 k-points): 5 s on 16 vCPUs (AMD EPYC)."]}}